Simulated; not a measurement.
{"material": "amorphous Hf₄₁Al₃₉Si₂₀ oxynitride with 45% N", "nominal_atomic_percent": {"Al": 15.77, "Hf": 16.58, "N": 26.81, "O": 32.76, "Si": 8.09}, "how_its_cells_were_made": "The learned potential PET-MAD-S 1.6 cooled 6 melts of about 99 atoms (starting temperature 4100 to 4500 K) at 89 to 99 K/ps, with its pressure corrected to DFT's, to 45% of their starting temperature, and then to 300 K in a few ps. VASP, in r²SCAN+rVV10 without spin, then relaxed each glass's atoms and volume at 0 K. Springs kept the hot anions from pairing. So fast a quench leaves more disorder than a real glass has, and the composition may really crystallise or unmix.", "cells": 6, "density": {"method": "The volume that VASP's r²SCAN+rVV10 gave after the learned potential's quench.", "known_error": "It was 4% from the measured density (root mean square) in 45 oxide glasses and dense films.", "g_per_cm3": 6.4}, "thermal_conductivity": {"method": "Calculated by the harmonic theory of Allen and Feldman, in r²SCAN+rVV10 without spin, by our plane-wave PAW DFT code. That relaxed each cell's atoms again at its volume, to 0.003 eV/Å, and found its force constants by perturbation theory, at 500 eV and Γ. They were interpolated to 4×4×4 wavevectors, with the long-ranged forces of the Born charges. A mode's diffusivity sums its couplings to the others by the heat flux, and we gave that sum's delta function a Gaussian's standard deviation of 1.4 meV, which is four spacings of the lower half of the modes. The modes have Bose–Einstein statistics, and the structure is frozen at every temperature. Anharmonicity, the long free paths of sound waves, any electrons' heat and a film's interfaces are left out.", "known_error": "It usually reads low, and it failed its check on films. For about 55 bulk oxide glasses at room temperature, it gave a median 0.8 of the measured value, and 0.65 to 1.1 for eight in ten. About a quarter of those were measured as diffusivities, which we multiplied by our own heat capacities. For 19 oxide and nitride films the median was 0.8 too, but that range was 0.5 to 1.6, and it predicted the changes between one laboratory's films no better than assuming none. In–Zn and In–Ga–Zn oxides read 0.45 to 0.75, and no oxide of Hf or Zr could be checked. Other temperatures are nearly unchecked, and the cold values can be much lower still, as Si₃N₄'s was at 100 K.", "numerical_tests": "In tests on three to fourteen oxide cells each, other k-points, a higher cutoff or HSE06 moved the value at 300 K by under 2%. Twice the atoms moved Al₂O₃'s by 2%, and SiO₂'s by −1 ± 8%. VASP's force constants, with our own sum, agreed within 3% in two cells.", "cautions": ["Some of these results are doubtful; see the notes after them."], "at_300_k_w_per_m_k": 0.821, "its_standard_error_over_the_cells": 0.01, "by_cell_at_300_k_w_per_m_k": {"1": 0.884, "2": 0.819, "3": 0.794, "4": 0.781, "5": 0.824, "6": 0.824}, "thermal_diffusivity_at_300_k_mm2_per_s": 0.345, "by_temperature_w_per_m_k": {"100 K": 0.34, "150 K": 0.504, "200 K": 0.639, "250 K": 0.743, "300 K": 0.821, "400 K": 0.924, "500 K": 0.985, "600 K": 1.02}, "notes_on_the_results": {"cautions": ["In cell 1, some interpolated modes away from Γ are imaginary, and are left out."]}}, "minimum_thermal_conductivity": {"method": "Cahill and Pohl's formula, for comparison, with the speeds of sound from Voigt's averages of VASP's r²SCAN+rVV10 elastic constants. For those a learned potential proposed how the ions follow a strain.", "known_error": "For about 75 oxides and nitrides, the value at 300 K was a median 1.0 times the measured one, and 0.7 to 1.6 for eight in ten. Such cells' Young's moduli average about a fifth under the measured ones, so the speeds are probably a tenth low.", "longitudinal_and_transverse_speeds_km_per_s": [5.97, 3.22], "at_300_k_w_per_m_k": 1.1, "at_high_temperature_w_per_m_k": 1.3}, "thermodynamics": {"method": "Our harmonic sums over the same r²SCAN+rVV10 modes of our DFT code, at constant volume.", "known_error": "They weren't checked against measurements. They leave out anharmonicity, expansion, the glass transition and the configurational entropy.", "heat_capacity_j_per_g_k": {"100 K": 0.132, "150 K": 0.208, "200 K": 0.275, "250 K": 0.329, "300 K": 0.372, "400 K": 0.431, "500 K": 0.466, "600 K": 0.489}, "vibrational_entropy_at_300_k_j_per_k_and_mole_of_atoms": 16.0, "zero_point_energy_mev_per_atom": 84.8}, "vibrations": {"method": "Our sums over the same harmonic r²SCAN+rVV10 modes and Allen–Feldman diffusivities of our DFT code, with the cells pooled. A participation ratio is 1 where all atoms share a mode's energy equally.", "known_error": "They weren't checked against measurements. In four cells of various glasses, VASP's wavenumbers agreed within about 5 cm⁻¹ (root mean square). So small a cell describes the lowest band poorly, and overstates a localised mode's participation ratio.", "columns": ["per cent of the modes", "their mean diffusivity in mm²/s", "per cent of the conductivity at 300 K", "their mean participation ratio at Γ", "per cent of the infrared intensity at Γ, by the Born charges of every cell"], "by_wavenumber_per_cm": {"0 to 100": [6.5, 0.569, 15.9, 0.14, 0.7], "100 to 200": [13.9, 0.344, 19.7, 0.24, 3.2], "200 to 300": [12.6, 0.343, 16.5, 0.39, 6.8], "300 to 400": [13.3, 0.354, 16.2, 0.39, 11.3], "400 to 500": [12.7, 0.329, 12.4, 0.37, 14.2], "500 to 600": [11.5, 0.3, 8.7, 0.33, 17.5], "600 to 700": [9.2, 0.266, 5.0, 0.29, 14.6], "700 to 800": [8.0, 0.25, 3.3, 0.22, 12.5], "800 to 900": [6.0, 0.219, 1.7, 0.16, 9.0], "900 to 1000": [4.1, 0.15, 0.6, 0.1, 6.1], "1000 to 1100": [2.0, 0.118, 0.2, 0.05, 3.7], "1100 to 1200": [0.2, 0.026, 0.0, 0.02, 0.4]}}, "dielectric_response": {"method": "Perturbation theory in r²SCAN+rVV10 by our DFT code, on a shifted 2×2×2 mesh, with the ions' part from the harmonic modes at Γ. One soft mode can dominate that part in a cell, so these are medians over every cell.", "known_error": "These weren't themselves checked against measurements. In 356 oxide cells both constants were a median 2% above those of a method in VASP, whose static constant erred by about 25% against measured oxides. That one was 1.6 to 1.8 times too high for five of nine films with much La or Zr, and only 0.4 to 0.6 of the four highest measured constants, those of Nb₂O₅, SrTa₂O₆, LaLuO₃ and a bismuth borate.", "electronic_dielectric_constant": 4.49, "static_dielectric_constant": 15.9, "mean_born_charges_e": {"Al": 2.91, "Hf": 4.58, "N": -2.74, "O": -2.29, "Si": 3.29}}, "run_times": ["r²SCAN+rVV10 relaxation, perturbation theory with a field and Allen–Feldman sums in our DFT code, 6 runs (99 to 101 atoms): 500 to 540 s each on 16 vCPUs (AMD EPYC)."]}